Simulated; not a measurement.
{"formula": "Ba2LaTi2O7", "space_group": "I4/mmm", "property": "relaxed structure and formation energy", "method": {"name": "r²SCAN+U (U = 1.4 eV on Ti)", "program": "dft", "known_error": "On oxides and halides with a U in our tests, it missed measured formation enthalpies by 0.03 eV per atom and volumes by 1% on average. Its competing phases and elements may have used any of our builds. Put on one zero, their energies agreed within 0.13 meV per atom in nine of ten, but about one magnetic run in fifty ended in another state."}, "notes": ["A learned potential took the relaxation's first steps, and DFT finished it. No distortion of lower symmetry was looked for, except any that an order of spins or orbitals brings, so the crystal may be unstable against one.", "The hull is built from a list of measured and predicted phases of these elements, in the same method. Most of those were relaxed by a learned potential and then loosely by DFT, which in a few left the potential's cell as it was.", "The energies of the metals with a U, and of O₂, F₂ and Cl₂, each have a shift that is fitted to measured formation enthalpies.", "The states at the Fermi level are averaged over about 0.1 eV.", "A label such as O1 counts that element's sites, in the structure's order.", "The formation energy is relative to bcc Ba, double hcp La, Ti's fitted energy and O₂'s fitted energy.", "Our list of phases has no other structure of this formula, so none was compared.", "r²SCAN+U can choose the wrong magnetic order, or give one to a crystal that really has none.", "A U can give moments to a compound with one d electron that really has none, as it does the metal SrVO₃, and VO₂, whose ions really pair."], "caution": "Some of these results are doubtful; see the notes after them.", "values": {"formation_energy_eV_per_atom": -3.407, "energy_above_hull_meV_per_atom": 8, "band_gap_eV": 0.0, "states_at_fermi_level_per_eV_per_atom": 0.09, "unenhanced_sommerfeld_coefficient_mJ_per_K2_per_mol_of_atoms": 0.21, "density_g_per_cm3": 6.12, "volume_Å3_per_atom": 14.05, "magnetic_order": "antiferromagnetic", "kind_of_order_is_decided_in_this_method": true, "net_moment_μB_per_formula_unit": 0.0, "dimensions_of_bonding": 3, "is_polar": false, "nearest_neighbours_Å": {"Ti–O": 1.96, "La–O": 2.71, "Ba–O": 2.75}, "neighbours": {"Ba": "9 O (1 at 2.75, 4 at 2.83 and 4 at 2.84 Å)", "La": "12 O (8 at 2.71 and 4 at 2.83 Å) [LaO₁₂ cuboctahedron]", "Ti": "6 O (1 at 1.96, 1 at 1.97 and 4 at 2.01 Å) [TiO₆ octahedron, angles 86 to 94°]", "O1": "2 Ti at 1.97 Å (180° apart) and 4 La at 2.83 Å", "O2": "1 Ti at 1.96 Å and 5 Ba (1 at 2.75 and 4 at 2.84 Å)", "O3": "2 Ti at 2.01 Å (172° apart), 2 La at 2.71 Å and 2 Ba at 2.83 Å"}, "shortest_distances_of_other_pairs_Å": {"Ba–Ti": 3.39, "La–Ti": 3.45, "Ba–La": 3.82, "Ti–Ti": 3.94}, "lowest_mixture_of_other_formulas": [{"formula": "Ba2TiO4", "space_group": "P2_1/c", "share_of_atoms": 0.583, "formation_energy_eV_per_atom": -3.299, "structure_is_from": "the Materials Project"}, {"formula": "LaTiO3", "space_group": "Pnma", "share_of_atoms": 0.417, "formation_energy_eV_per_atom": -3.576, "structure_is_from": "the Materials Project"}], "energy_above_that_mixture_meV_per_atom": 8}, "structure": {"cell": {"a": 4.008, "c": 21.002}, "sites": [["Ba", "4e", 0, 0, 0.182], ["La", "2a", 0, 0, 0], ["Ti", "4e", 0, 0, 0.4063], ["O", "2b", 0, 0, 0.5], ["O", "4e", 0, 0, 0.3129], ["O", "8g", 0, 0.5, 0.0869]], "relaxed_in": "r²SCAN+U (U = 1.4 eV on Ti)", "before_relaxation": {"source": "a calculated one, made by putting other elements into a structure from the Materials Project or the Crystallography Open Database and relaxing it with the learned potential PET-OMat", "space_group": "I4/mmm", "cell": {"a": 4.014, "c": 21.336}, "sites": [["Ba", "4e", 0, 0, 0.1822], ["La", "2a", 0, 0, 0], ["Ti", "4e", 0, 0, 0.4074], ["O", "2b", 0, 0, 0.5], ["O", "4e", 0, 0, 0.3135], ["O", "8g", 0, 0.5, 0.0867]]}}, "notes_on_the_results": {"notes": ["Through its 9 O, Ba shares faces with 4 Ba, 1 La and 4 Ti, edges with 4 Ba, and corners with 4 Ba, 4 La and 1 Ti. Through its 12 O, La shares faces with 2 Ba, 4 La and 8 Ti, and corners with 8 Ba and 4 La. Through its 6 O, Ti shares faces with 4 Ba and 4 La, and corners with 1 Ba and 5 Ti (Ti–O–Ti 172 to 180°).", "The relaxed crystal is itself among the listed phases, one built by analogy with a form of Ba₂LaMn₂O₇.", "In its magnetic order, a distortion strains the crystal by up to 0.4%, which is averaged out in the structure that is given.", "Occupations of the d shells' natural orbitals, out of 1 for each spin, with U = 1.4 eV on Ti: Ti, majority 0.56, 0.28, 0.24, 0.15 × 2 and minority 0.27, 0.24, 0.15 × 2, 0.14.", "The electrons with a U may settle in several states, and this is the lowest that a search found in this cell.", "Its Fermi level lies about 0.8 eV above a gap of about 2.6 eV, with 2 electrons between them for every 24 atoms.", "The crystal comes out as a metal with its U, which suits insulators: a U favours moments, and an order of charges or orbitals that would open a gap can be missed."]}, "run_times": {"relaxation_and_ground_state": ["r²SCAN+U single point (12 atoms, 64 k-points, spin-polarised): 62 s on 4 vCPUs (AMD EPYC).", "r²SCAN+U search for the lowest filling of the orbitals, 2 runs (spin-polarised, light settings): 21 s (24 atoms, 10 k-points) and 94 s (12 atoms, 25 k-points) on 4 vCPUs (AMD EPYC).", "r²SCAN+U single point, 7 runs: from 8 s (12 atoms, 243 k-points, light settings) to 62 s (12 atoms, 243 k-points, spin-polarised, light settings) on 4 vCPUs (AMD EPYC), summing to 2.8 min.", "r²SCAN+U single point, 9 runs (spin-polarised): from 12 s (24 atoms, 100 k-points, light settings) to 38 s (24 atoms, 288 k-points) on 16 vCPUs (AMD EPYC), summing to 2.8 min.", "r²SCAN+U relaxation, 2 runs (spin-polarised): 29 s (24 atoms, 135 k-points, 5 steps) and 31 s (12 atoms, 256 k-points, 9 steps) on 16 vCPUs (AMD EPYC).", "r²SCAN+U single point with band energies (24 atoms, 288 k-points, bands at 225 k-points, spin-polarised): 61 s on 16 vCPUs (AMD EPYC).", "Together these used 1.7 vCPU-hours."]}}